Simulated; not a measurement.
{"formula": "Cd4Te2SeS", "space_group": "I-42m", "property": "Seebeck coefficient against doping and temperature", "of": {"carriers": "holes"}, "method": {"name": "Boltzmann equation at a constant relaxation time, on HSE06's bands with spin–orbit coupling, as our own script fitted them to its levels and r²SCAN's", "program": "The DFT code and BoltzTraP2 26.3.1", "known_error": "In our tests on 16 doped crystals with gaps under 1 eV in r²SCAN, it missed 66 measured coefficients by 20 μV/K in the median, and nine in ten by under 70."}, "notes": ["BoltzTraP2 interpolated the bands from 95 k-points that symmetry leaves distinct, and misses further points near the edges by about 1 meV.", "Each mass is that of one parabolic band with as many holes and the same conductivity or Seebeck coefficient.", "The values without an axis are for grains of all orientations side by side.", "While one sign of carrier conducts, the coefficient depends on how the relaxation time changes with energy, and not on its length. The second set of values has scattering in proportion to the density of states, which in doped crystals missed measurements by more, nearly always falling short, and sometimes had the wrong sign.", "Doping only moves the Fermi level in the static crystal's bands, which is crude at 10²¹ per cm³. Phonon drag and polarons are left out, and whether the crystal can be so doped or so heated isn't calculated.", "The remaining notes are on the crystal's structure and ground state.", "Without spin–orbit coupling, a narrow gap in r²SCAN+rVV10 of a compound of Sb, Te, Hg or Tl can be too wide as well as too narrow.", "With spin–orbit coupling a gap in r²SCAN+rVV10 is usually too narrow, so it needn't be nearer the real one than the gap without."], "caution": "Some of these results are doubtful; see the notes after them.", "values": {"net_doping_per_cm3": [1e+18, 1e+19, 1e+20, 1e+21], "seebeck_coefficient_microvolt_per_K": {"300 K": [387, 211, 107, 41], "600 K": [545, 353, 193, 84], "900 K": [635, 440, 259, 120]}, "seebeck_coefficient_with_scattering_by_density_of_states_microvolt_per_K": {"300 K": [287, 112, 33, 8], "600 K": [418, 227, 86, 20], "900 K": [487, 309, 140, 38]}, "seebeck_coefficient_by_axis_microvolt_per_K": {"a": {"300 K": [378, 202, 103, 43], "600 K": [538, 346, 190, 90], "900 K": [634, 440, 260, 128]}, "c": {"300 K": [426, 246, 118, 36], "600 K": [569, 375, 201, 69], "900 K": [639, 444, 255, 96]}}, "conductivity_over_relaxation_time_1e18_per_ohm_m_s": {"300 K": [0.06, 0.54, 3.9, 32], "600 K": [0.043, 0.42, 3.7, 31], "900 K": [0.037, 0.37, 3.5, 29]}, "conductivity_over_relaxation_time_by_axis_1e18_per_ohm_m_s": {"a": {"300 K": [0.074, 0.65, 4.3, 35], "600 K": [0.049, 0.48, 4.1, 34], "900 K": [0.041, 0.41, 3.9, 33]}, "c": {"300 K": [0.032, 0.32, 3.0, 26], "600 K": [0.03, 0.3, 3.0, 24], "900 K": [0.028, 0.28, 2.7, 21]}}, "undoped_seebeck_coefficient_microvolt_per_K": {"600 K": -674, "900 K": -457}, "undoped_seebeck_coefficient_with_scattering_by_density_of_states_microvolt_per_K": {"600 K": -973, "900 K": -660}, "undoped_seebeck_coefficient_by_axis_microvolt_per_K": {"a": {"600 K": -619, "900 K": -423}, "c": {"600 K": -787, "900 K": -527}}, "undoped_conductivity_over_relaxation_time_1e18_per_ohm_m_s": {"600 K": 3.2e-05, "900 K": 0.0028}, "undoped_conductivity_over_relaxation_time_by_axis_1e18_per_ohm_m_s": {"a": {"600 K": 3.3e-05, "900 K": 0.0028}, "c": {"600 K": 3.2e-05, "900 K": 0.0028}}, "undoped_carriers_of_each_sign_per_cm3": {"600 K": 130000000000000.0, "900 K": 1.3e+16}, "fermi_level_below_the_valence_band_top_eV": {"300 K": [-0.05, 0.02, 0.12, 0.35], "600 K": [-0.18, -0.05, 0.09, 0.34], "900 K": [-0.34, -0.16, 0.04, 0.31]}, "conductivity_mass_in_electron_masses": {"300 K": [0.47, 0.52, 0.72, 0.88], "600 K": [0.65, 0.67, 0.75, 0.91], "900 K": [0.77, 0.77, 0.81, 0.97]}, "seebeck_mass_in_electron_masses": {"300 K": [0.44, 0.49, 0.84, 1.4], "600 K": [0.75, 0.78, 0.97, 1.5], "900 K": [1.0, 1.0, 1.1, 1.5]}, "highest_power_factor_over_relaxation_time_1e10_W_per_m_K2_s": {"300 K": 5.8, "600 K": 22, "900 K": 42}, "doping_at_that_power_factor_per_cm3": {"300 K": 3e+20, "600 K": 1e+21, "900 K": 1e+21}, "seebeck_coefficient_at_that_power_factor_microvolt_per_K": {"300 K": 70, "600 K": 84, "900 K": 120}, "with_a_coefficient_of_at_least_100_microvolt_per_K": {"highest_power_factor_over_relaxation_time_1e10_W_per_m_K2_s": {"300 K": 4.8, "600 K": 21}, "doping_at_that_power_factor_per_cm3": {"300 K": 1e+20, "600 K": 6e+20}, "seebeck_coefficient_at_that_power_factor_microvolt_per_K": {"300 K": 100, "600 K": 100}}, "gap_of_these_bands_eV": 1.16}, "structure": {"cell": {"a": 6.262, "c": 12.422}, "sites": [["Cd", "8i", 0.2426, 0.2426, 0.3871], ["Te", "4d", 0, 0.5, 0.25], ["Se", "2a", 0, 0, 0], ["S", "2b", 0, 0, 0.5]], "relaxed_in": "r²SCAN+rVV10", "starting_structure": "a calculated one from the Alexandria database"}, "ground_state": {"method": "r²SCAN+rVV10", "program": "dft", "energy_above_hull_meV_per_atom": 26, "magnetic_order": "none"}, "notes_on_the_results": {"notes": ["The bands are r²SCAN's, corrected by a fit to HSE06's own levels at 35 k-points. Near the edges the fit misses a point that is left out of it by about 1 meV, on average.", "The bands have a gap of 1.16 eV, against a gap of 0.77 eV in r²SCAN with spin–orbit coupling.", "Within 0.3 eV of their top, the valence bands have maxima at Γ (one valley) and at Γ (one valley, 0.14 eV lower).", "The undoped values hang on the gap, and the coefficient above all on the assumption that electrons and holes have the same relaxation time. At 600 and 900 K they hold only for a perfect crystal, since a real one's defects can outnumber so few carriers. At 600 K the coefficient can be tens of μV/K off, since the sums count no state over 18 kT from the Fermi level. At 300 K the gap is too wide for the sums to give them.", "The highest power factor is sought among the dopings of 10¹⁷ to 10²¹ per cm³ that give the coefficient the carriers' own sign, and leave the Fermi level within 0.5 eV of the gap. At 600 and 900 K it is still rising at one of those limits. At 300 and 600 K its coefficient is under 100 μV/K in size, so the carriers' own conduction of heat would leave a poor thermoelectric."]}, "run_times": {"this_property": ["r²SCAN single point, 2 runs (8 atoms): 8 s (36 k-points) and 11 s (147 k-points) on 4 vCPUs (Intel Xeon).", "r²SCAN single point with band energies, 2 runs (8 atoms, 5×5×5 k-mesh): 9 s (bands at 3 k-points) and 32 s (bands at 61 k-points) on 4 vCPUs (Intel Xeon).", "r²SCAN+SOC single point with band energies, 4 runs (8 atoms, 75 k-points): from 18 s (bands at 17 k-points) to 39 s (bands at 59 k-points) on 16 vCPUs (AMD EPYC), summing to 97 s.", "r²SCAN+SOC single point with band energies (8 atoms, 75 k-points, bands at 5 k-points): 45 s on 4 vCPUs (AMD EPYC).", "Gaussian-process model of a hybrid's correction to the bands, 3 runs: 1 s each on 4 vCPUs (Intel Xeon), summing to 3 s.", "HSE06+SOC single point with band energies, 2 runs (8 atoms, 16 k-points, light settings): 4.3 min (bands at 12 k-points) and 6.5 min (bands at 18 k-points) on 16 vCPUs (AMD EPYC).", "BoltzTraP2, band interpolation and Boltzmann transport (8 atoms, 8 bands, 95 irreducible k-points): 6 s on 4 vCPUs (Intel Xeon).", "BoltzTraP2, band interpolation and search for valleys (8 atoms, 8 bands, 95 irreducible k-points): 7 s on 4 vCPUs (Intel Xeon).", "Together these used 3.4 vCPU-hours."]}}